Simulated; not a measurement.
{"formula": "AcCoGeH", "space_group": "P4/nmm", "property": "electric field gradients and quadrupole couplings", "method": {"name": "r²SCAN", "program": "dft", "known_error": "In our tests on 74 crystals, none a known magnet or with a U, 83 quadrupole couplings lay typically 10% from the measured ones, but small ones can be far off, and in four salts with nearly degenerate d orbitals Fe's Mössbauer splittings were mostly 1.6 to 3 times too large."}, "notes": ["The gradients are for atoms at rest. Vzz is the tensor's principal value of largest size. A coupling is the size of eQVzz/h, for the isotope's tabulated quadrupole moment Q (Stone, IAEA, INDC(NDS)-0833, 2021).", "We haven't compared a gradient at Ac with measurement, so the known error doesn't cover it.", "The gradients are those of the magnetic state, whose order, uneven filling of the orbitals or slight distortion can give a site a gradient or an asymmetry that the structure's symmetry forbids. Where it makes a site's atoms differ, the largest is given. An NQR line leaves out the hyperfine field of that order, which would split it.", "Our tests had no ²H.", "The values leave out spin–orbit coupling.", "The remaining notes are on the crystal's structure and ground state.", "r²SCAN can give a metal moments that are too large, or that the real one lacks, and can choose the wrong order.", "r²SCAN puts the magnetic metals Cr, Fe and Co too low in energy beside many of their compounds, so this crystal's energy above the hull may be too high."], "caution": "Some of these results are doubtful; see the notes after them.", "values": {"sites": {"Ac": {"Vzz_1e21_V_per_m2": -3.0, "asymmetry": 0.22}, "Co": {"Vzz_1e21_V_per_m2": -2.62, "asymmetry": 0.91, "Vzz_axis": "along c", "isotope": "59Co", "quadrupole_coupling_size_MHz": 26.6, "highest_NQR_line_MHz": 5.19}, "Ge": {"Vzz_1e21_V_per_m2": 4.14, "asymmetry": 0.28, "isotope": "73Ge", "quadrupole_coupling_size_MHz": 19.6, "highest_NQR_line_MHz": 3.25}, "H": {"Vzz_1e21_V_per_m2": -0.03}}}, "structure": {"origin_choice": 2, "cell": {"a": 4.19, "c": 8.239}, "sites": [["Ac", "2c", 0.25, 0.25, 0.3157], ["Co", "2a", 0.75, 0.25, 0], ["Ge", "2c", 0.25, 0.25, 0.8628], ["H", "2b", 0.75, 0.25, 0.5]], "relaxed_in": "r²SCAN", "starting_structure": "a calculated one from the Alexandria database"}, "ground_state": {"method": "r²SCAN", "program": "dft", "energy_above_hull_meV_per_atom": 34, "magnetic_order": "antiferromagnetic"}, "notes_on_the_results": {"notes": ["By Löwdin's projections, Co's d orbitals hold 7.88 electrons, and dxy + dx²−y² − (dxz + dyz)/2 − dz² is −0.18, with z along the axis of Vzz. These counts move charge from anions to cations, so they compare only between sites with like neighbours, and to about 0.03 electron. A positive imbalance makes Vzz more positive, but uneven p orbitals, which aren't counted, often outweigh it.", "At Ac, Ge and H, a coarser mesh of k-points may change the gradient by up to a quarter, or by 0.04 × 10²¹ V/m² where it is small.", "At H the asymmetry comes out as 0.13, and 2H's coupling and highest NQR line as 0.0022 and 0.0017 MHz. Only Vzz is given as a value, and it shows only that the gradient is near zero, since in a metal so small a one may be mostly the k-mesh's noise.", "Where the asymmetry is near 1, Vzz's sign and axis say little.", "The remaining notes are on the crystal's structure and ground state.", "In its magnetic order, a distortion strains the crystal by up to 1.0%, which is averaged out in the structure that is given."]}, "run_times": {"this_property": ["r²SCAN single point with electric field gradients, 2 runs (32 atoms, spin-polarised): 44 s (96 k-points) and 1.9 min (200 k-points) on 16 vCPUs.", "r²SCAN single point (32 atoms, 144 k-points, spin-polarised): 84 s on 16 vCPUs (AMD EPYC).", "Together these used 65 vCPU-minutes."]}}